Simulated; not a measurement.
{"formula": "Cr2O3", "space_group": "R-3c", "property": "the optical frequencies, with the atoms that move in each", "method": {"name": "lattice dynamics at Γ, starting from the crystal as relaxed in PBE", "program": "our DFT code", "run_in": "PBE", "as_run": ["Our DFT code calculated the vibrations at Γ by perturbation theory in PBE, for the relaxed crystal, in its magnetic order."], "in_general": "The harmonic frequencies at the zone centre of the primitive cell are calculated in the ground state's own method and magnetic order, for a metal or an insulator. They leave out the longitudinal shift, anharmonicity and the rest of the zone, so they can't show that a crystal is stable. Against 15 or more crystals' measurements, r²SCAN's and HSE06's highest frequency was typically 2 or 3% off, more if soft. Our DFT code gives the force constants, or VASP the forces on displaced atoms, from which our own scripts take them. The scripts impose the crystal's symmetry and the acoustic sum rule, and find the modes."}, "notes": ["Our DFT code calculated the vibrations at Γ by perturbation theory in PBE, for the relaxed crystal, in its magnetic order."], "structure": {"cell": {"a": 4.938, "c": 13.807}, "sites": [["Cr", "12c", 0, 0, 0.1547], ["O", "18e", 0.3115, 0, 0.25]], "relaxed_in": "PBE", "starting_structure": "a measured one from the Crystallography Open Database"}, "values": {"lowest_optical_vibration_at_Γ_in_cm⁻¹": 246, "highest_vibration_at_Γ_without_the_longitudinal_shift_in_cm⁻¹": 616}, "notes_on_the_results": {"notes": ["Optical vibrations at Γ in cm⁻¹, each with the element that has the largest share of its kinetic energy: 246 (97% Cr), 247 (×2, 89% Cr), 250 (92% Cr), 287 (×2, 97% Cr), 317 (×2, 63% Cr), 362 (×2, 59% O), 380 (83% O), 389 (99% Cr), 418 (×2, 96% O), 443 (98% O), 480 (×2, 99% O), 489 (×2, 79% O), 494 (92% O), 496 (86% O), 562 (99% O), 566 (×2, 94% O), 587 (×2, 90% O), 616 (100% O). In a polar crystal these are the transverse frequencies.", "Each element's frequency in cm⁻¹, if one of its atoms moved in every primitive cell, all in step, with the other atoms held, as a root mean square over sites and directions: Cr 301 and O 476. The root mean square of all the frequencies at Γ, with the three acoustic ones as zero, is 415 cm⁻¹."]}, "run_times": {"this_calculation": ["Our DFT code, PBE DFPT Γ-point phonons with their ground state (10 atoms, 196 k-points, spin-polarised): 2.3 min on 16 vCPUs (Intel Xeon)."]}}